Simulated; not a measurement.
{"formula": "CsKNa2Li12Si4O16", "space_group": "I4/m", "property": "relaxed structure and formation energy", "method": {"name": "r²SCAN", "program": "dft", "known_error": "On oxides and halides in our tests, it missed measured formation enthalpies by 0.07 eV per atom and volumes by 1% on average. Its competing phases and elements may have used any of our builds. Put on one zero, their energies agreed within 0.13 meV per atom in nine of ten, but about one magnetic run in fifty ended in another state."}, "notes": ["A learned potential took the relaxation's first steps, and DFT finished it. No distortion of lower symmetry was looked for, except any that an order of spins or orbitals brings, so the crystal may be unstable against one.", "The hull is built from a list of measured and predicted phases of these elements, in the same method. Most of those were relaxed by a learned potential and then loosely by DFT, which in a few left the potential's cell as it was.", "A label such as Li1 counts that element's sites, in the structure's order.", "Our list of phases has no other structure of this formula, so none was compared.", "The gap in r²SCAN is typically 20 to 30% too narrow, by our tests."], "values": {"formation_energy_eV_per_atom": -2.506, "energy_above_hull_meV_per_atom": 0, "cohesive_energy_eV_per_atom": 4.92, "band_gap_eV": 5.73, "gap_is_direct": false, "least_direct_gap_eV": 5.79, "density_g_per_cm3": 2.89, "volume_Å3_per_atom": 10.68, "magnetic_order": "none", "dimensions_of_bonding": 3, "is_polar": false, "nearest_neighbours_Å": {"Si–O": 1.63, "Li–O": 1.9, "Na–O": 2.49, "K–O": 2.85, "Cs–O": 3.08}, "neighbours": {"Cs": "8 O at 3.08 Å [CsO₈ cube; 4 more O at 3.77 Å]", "K": "8 O at 2.85 Å [distorted KO₈ cube]", "Na": "8 O (4 at 2.49 and 4 at 2.69 Å) [NaO₈ cube]", "Li1": "4 O (1 at 1.90, 1 at 1.95 and 2 at 2.04 Å) [LiO₄, with angles of 102, 108, 109 and 125°]", "Li2": "5 O (3 at 1.90 to 1.94, 1 at 2.34 and 1 at 2.68 Å), 1 Si at 2.66 Å and 2 Li at 2.69 and 2.75 Å", "Si": "4 O (1 at 1.63, 2 at 1.64 and 1 at 1.65 Å) [SiO₄ tetrahedron, angles 107 to 114°]", "O1 and O2": "1 Si at 1.63 to 1.65 Å, 3 Li at 1.90 to 1.95 Å and 2 Na at 2.49 to 2.69 Å", "O3": "1 Si at 1.64 Å, 4 Li (2 at 1.92 to 2.04, 1 at 2.34 and 1 at 2.68 Å), 1 K at 2.85 Å and 1 Cs at 3.08 Å"}, "shortest_distances_of_other_pairs_Å": {"Na–Li": 2.93, "Na–Si": 2.97, "Cs–K": 3.18, "Na–Na": 3.18, "K–Si": 3.26, "Cs–Li": 3.28, "K–Li": 3.32}, "lowest_mixture_of_other_formulas": [{"formula": "NaLi3SiO4", "space_group": "I4_1/a", "share_of_atoms": 0.5, "formation_energy_eV_per_atom": -2.512, "structure_is_from": "the Materials Project"}, {"formula": "KLi3SiO4", "space_group": "P-1", "share_of_atoms": 0.25, "formation_energy_eV_per_atom": -2.503, "structure_is_from": "the Materials Project"}, {"formula": "Li4SiO4", "space_group": "P-1", "share_of_atoms": 0.125, "formation_energy_eV_per_atom": -2.551, "structure_is_from": "the Materials Project"}, {"formula": "Cs2Li2SiO4", "space_group": "P-1", "share_of_atoms": 0.125, "formation_energy_eV_per_atom": -2.374, "structure_is_from": "the Materials Project"}], "energy_above_that_mixture_meV_per_atom": -9}, "structure": {"cell": {"a": 10.995, "c": 6.363}, "sites": [["Cs", "2a", 0, 0, 0], ["K", "2b", 0, 0, 0.5], ["Na", "4d", 0, 0.5, 0.25], ["Li", "8h", 0.0747, 0.289, 0], ["Li", "16i", 0.1135, 0.7572, 0.2585], ["Si", "8h", 0.2142, 0.5789, 0], ["O", "8h", 0.0979, 0.6716, 0], ["O", "8h", 0.1626, 0.4383, 0], ["O", "16i", 0.0956, 0.2058, 0.2846]], "relaxed_in": "r²SCAN", "before_relaxation": {"source": "a calculated one from the Materials Project", "space_group": "I4/m", "cell": {"a": 11.141, "c": 6.431}, "sites": [["Cs", "2a", 0, 0, 0], ["K", "2b", 0, 0, 0.5], ["Na", "4d", 0, 0.5, 0.25], ["Li", "8h", 0.0736, 0.2899, 0], ["Li", "16i", 0.1127, 0.7585, 0.2591], ["Si", "8h", 0.2145, 0.5785, 0], ["O", "8h", 0.1, 0.6728, 0], ["O", "8h", 0.162, 0.4385, 0], ["O", "16i", 0.0939, 0.2053, 0.2847]]}}, "notes_on_the_results": {"notes": ["Through its 8 O, Na shares faces with 2 Na, edges with 8 Li and 4 Si, and corners with 8 Li. Through its 4 O, Li1 shares edges with 2 Na and 4 Li, and corners with 2 Li (Li–O–Li 105°) and 4 Si. Through its 5 O, Li2 shares edges with 1 Na, 3 Li and 2 Si, and corners with 2 Na, 7 Li (Li–O–Li 105 to 156°) and 1 Si. Through its 4 O, Si shares edges with 2 Na and 4 Li, and corners with 6 Li. That count leaves out Cs and K.", "The formation energy is relative to bcc Cs, bcc K, bcc Na, bcc Li, diamond Si and O₂ molecules.", "The relaxed crystal is itself among the listed phases, one from the Materials Project, and the Materials Project or the COD lists a sample in its space group.", "No moments survive from a start with parallel spins.", "The band gap is indirect, from a point near k = (0, 0, 0.33) to Γ. The least direct gap lies at Γ. Here k is in the reciprocal axes of the conventional cell."]}, "run_times": {"relaxation_and_ground_state": ["The learned potential PET-MAD, first guess at the structure, which DFT may not use (36 atoms): 17 s on 4 vCPUs (AMD EPYC).", "r²SCAN single point, 2 runs (36 atoms): 10 s (96 k-points) and 11 s (32 k-points, spin-polarised) on 16 vCPUs (AMD EPYC).", "r²SCAN relaxation (36 atoms, 32 k-points, 5 steps): 11 s on 16 vCPUs (AMD EPYC).", "r²SCAN single point with band energies, 3 runs (36 atoms, 32 k-points): from 7 s (bands at 9 k-points) to 12 s (bands at 38 k-points) on 16 vCPUs (AMD EPYC), summing to 29 s.", "Together these used 17 vCPU-minutes."]}}